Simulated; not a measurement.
{"formula": "Ho3Al5O12", "space_group": "Ia-3d", "property": "relaxed structure and formation energy", "method": {"name": "r²SCAN", "program": "our DFT code", "known_error": "On compounds of trivalent lanthanides with 4f in the core in our tests, it missed measured volumes by 1.5% and five formation enthalpies by 0.1 eV per atom on average. Its competing phases and elements may have used any of our builds. Put on one zero, their energies agreed within 0.13 meV per atom in nine of ten, but about one magnetic run in fifty ended in another state."}, "notes": ["A learned potential took the relaxation's first steps, and DFT finished it. No distortion of lower symmetry was looked for, except any that an order of spins or orbitals brings, so the crystal may be unstable against one.", "The hull is built from a list of measured and predicted phases of these elements, in the same method. Most of those were relaxed by a learned potential and then loosely by DFT, which in a few left the potential's cell as it was.", "A label such as Al1 counts that element's sites, in the structure's order.", "The formation energy is relative to hcp Ho (taken without spin, though weak 5d moments would lower that metal by about 20 meV per atom in r²SCAN with 4f frozen), fcc Al and O₂ molecules.", "Our list of phases has no other structure of this formula, so none was compared.", "Ho is calculated as trivalent, with its 4f electrons held in the core, so their moment and levels are left out. Its PAW file is pslibrary's, regenerated with an added f projector that was set by agreement with VASP.", "Holding 4f in the core leaves false steps in formation energy from one lanthanide to the next. In our tests against measurement, and relative to La₂O₃, the sesquioxides in plain r²SCAN are bound too weakly by 0.4 eV for each Pr, 0.25 for Nd and 0.1 for Sm, and too strongly by up to 0.1 for Tb to Er and 0.2 for Tm. Gd's and Lu's, with 4f in the valence, are 0.15 and 0.2 too weak on that scale. The steps are smaller in alloys. The energy above the hull mostly cancels these steps. A frozen 4f shell overstates the lanthanides' contraction. In our r²SCAN tests against measured cells, insulators' volumes were typically 2% too large with Pr or Nd and 1 to 2% too small with Dy to Tm, against 0.5% too large with Y, La or Lu.", "The gap in r²SCAN is usually too narrow, but the 4f levels that are left out, above all Pr's and Tb's, can really lie inside a wide gap, and make the real one narrower still."], "values": {"formation_energy_eV_per_atom": -3.607, "energy_above_hull_meV_per_atom": 0, "band_gap_eV": 5.22, "gap_is_direct": true, "least_direct_gap_eV": 5.22, "density_g_per_cm3": 6.38, "volume_Å3_per_atom": 10.7, "magnetic_order_without_4f_moments": "none", "dimensions_of_bonding": 3, "is_polar": false, "nearest_neighbours_Å": {"Al–O": 1.76, "Ho–O": 2.3}, "neighbours": {"Ho": "8 O (4 at 2.30 and 4 at 2.42 Å)", "Al1": "6 O at 1.92 Å [AlO₆ octahedron, angles 87 to 93°]", "Al2": "4 O at 1.76 Å [AlO₄ tetrahedron, angles 100 to 114°]", "O": "2 Al at 1.76 and 1.92 Å (130° apart) and 2 Ho at 2.30 and 2.42 Å"}, "shortest_distances_of_other_pairs_Å": {"Ho–Al": 2.99, "Al–Al": 3.34, "Ho–Ho": 3.66}, "lowest_mixture_of_other_formulas": [{"formula": "HoAlO3", "space_group": "Pnma", "share_of_atoms": 0.75, "formation_energy_eV_per_atom": -3.681, "structure_is_from": "the Materials Project"}, {"formula": "Al2O3", "space_group": "R-3c", "share_of_atoms": 0.25, "formation_energy_eV_per_atom": -3.308, "structure_is_from": "the Materials Project"}], "energy_above_that_mixture_meV_per_atom": -19}, "measured": ["Measured: density 6.3 g/cm³ (garnet).", "Measured: density 6.297 g/cm³ (garnet)."], "structure": {"cell": {"a": 11.963}, "sites": [["Ho", "24c", 0.125, 0, 0.25], ["Al", "16a", 0, 0, 0], ["Al", "24d", 0.375, 0, 0.25], ["O", "96h", 0.0304, 0.0513, 0.6491]], "relaxed_in": "r²SCAN", "before_relaxation": {"source": "a calculated one from the Materials Project", "space_group": "Ia-3d", "cell": {"a": 12.079}, "sites": [["Ho", "24c", 0.125, 0, 0.25], ["Al", "16a", 0, 0, 0], ["Al", "24d", 0.375, 0, 0.25], ["O", "96h", 0.0301, 0.051, 0.6492]]}}, "notes_on_the_results": {"notes": ["Through its 8 O, Ho shares edges with 4 Ho and 6 Al, and corners with 4 Al. Through its 6 O, Al1 shares edges with 6 Ho, and corners with 6 Al (Al–O–Al 130°). Through its 4 O, Al2 shares edges with 2 Ho, and corners with 4 Ho and 4 Al (Al–O–Al 130°).", "The relaxed crystal is itself among the listed phases, one from the Materials Project, and the Materials Project or the COD lists a sample in its space group.", "No moments survive from a start with parallel spins.", "The band gap is direct, at Γ."]}, "run_times": {"relaxation_and_ground_state": ["The learned potential PET-OMat, first guess at the structure, which DFT may not use (80 atoms): 8 s on 4 vCPUs (Intel Xeon).", "Our DFT code, r²SCAN single point, 2 runs (80 atoms): 8 s (4×4×4 k-mesh) and 19 s (3×3×3 k-mesh, spin-polarised) on 16 vCPUs.", "Our DFT code, r²SCAN relaxation (80 atoms, 3×3×3 k-mesh, 5 steps): 33 s on 4 vCPUs (Intel Xeon 6975P-C).", "Our DFT code, r²SCAN single point with band energies, 2 runs (80 atoms, 3×3×3 k-mesh, bands at 8 k-points): 3 s each on one H100 GPU.", "Our DFT code, r²SCAN single point with band energies (80 atoms, 3×3×3 k-mesh, bands at 2 k-points): 10 s on 4 vCPUs (AMD EPYC 9R45).", "Together these used 11 vCPU-minutes and 7 s of an H100."]}}